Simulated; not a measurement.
{"formula": "Li3CrPu3S8", "space_group": "R-3m", "property": "altermagnetism and spin splitting", "method": {"name": "r²SCAN", "program": "dft", "known_error": "Its classing of a given order agreed with a second analysis for all 137 antiferromagnets in our tests, so it is as sure as the calculated order and structure."}, "notes": ["The values leave out spin–orbit coupling.", "The remaining notes are on the crystal's structure and ground state.", "A partly filled 5f shell has several states in r²SCAN, and a calculation can end in one that is up to 0.1 eV per atom above the lowest, with another gap and another ranking of the magnetic orders.", "The moments on plutonium are the spins alone, without the orbital moment, which opposes the spin and is usually as large or larger. The real moments on plutonium, and their order, may be quite different, or they may vanish. With five 5f electrons plutonium's real moment is about 1 μB at most, and with six it is zero, so a larger spin here doesn't mean a larger real moment.", "Without a U, r²SCAN can turn an insulating sulfide or selenide with moments into a metal, as r²SCAN did GaV₄S₈ in our tests, though most such metals had no gap in HSE06 either.", "r²SCAN can give a metal moments that are too large, or that the real one lacks, and can choose the wrong order."], "caution": "The crystal's structure or ground state is in some doubt; see the notes after the results.", "values": {"is_altermagnet": false, "largest_spin_moment_within_a_sphere_μB": 4.61}, "structure": {"cell": {"a": 7.801, "c": 18.274}, "sites": [["Li", "9d", 0.5, 0, 0.5], ["Cr", "3a", 0, 0, 0], ["Pu", "9e", 0.5, 0, 0], ["S", "6c", 0, 0, 0.2477], ["S", "18h", 0.1505, 0.8495, 0.0774]], "relaxed_in": "r²SCAN", "starting_structure": "a calculated one from the Alexandria database"}, "ground_state": {"method": "r²SCAN", "program": "dft", "energy_above_hull_meV_per_atom": 52, "magnetic_order": "antiferromagnetic", "kind_of_order_is_decided_in_this_method": false}, "notes_on_the_results": {"notes": ["In the calculated order, spins are opposed in 2/3 of the Cr–Pu pairs at 3.90 Å and in 2/3 of the Pu–Pu pairs at 3.90 Å. The real crystal's pattern can be another.", "It isn't an altermagnet, since a translation takes one spin's atoms to the other's, which makes the two spins' bands the same at every k-point. None of the orders that were searched is one.", "The remaining notes are on the crystal's structure and ground state.", "The magnetic order is undecided, since the lowest states are too close to rank with confidence.", "An earlier run with moments ended about 18 meV per atom below the ground state that is given, in a state of the electrons that the final runs didn't find again. So the crystal's energy is probably too high by about that, and the differences between its magnetic orders are in doubt.", "In its magnetic order, a distortion strains the crystal by up to 0.7% and shifts atoms by up to 0.03 Å, which is averaged out in the structure that is given.", "The ground state's Fermi level lies about 0.1 eV below a gap of about 0.3 eV, with 2 holes between them for every 30 atoms. r²SCAN puts the filled 5f levels of plutonium too high and the empty ones too low, which can close a gap."]}}